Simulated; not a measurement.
{"material": "amorphous SiO₂/largely crystalline HfO₂ with an oxide layer of 75% V and 25% Ge", "family": "dipole layers between amorphous silica and largely crystalline hafnia", "design": {"dopant": "Ge", "codopant": "V", "share": 75}, "added_cations_1e14_per_cm2": {"Ge": 1.81, "V": 5.44}, "method": "Learned potentials made this structure. NEP89 quenched the two films, and PET-MAD relaxed them, and then, with every mass set to 25 u, melted the middle of the stack at 5000 K, held it at 3200 K for 4.5 ps, cooled it to 1400 K in 9 ps and then to 100 K, and relaxed it. r²SCAN at 500 eV (PAW, Γ point, dipole correction) then relaxed it for up to 12 steps, towards 0.12 eV/Å. Atoms tagged 0 stayed where the potentials put them, and those tagged 2 moved as one body. The undoped stacks' and crystalline oxides' values were calculated beforehand in the DFT code, with the same PAW files. A threshold shift is the vacuum step of a blank, which is the same stack with a layer of HfO₂, less this stack's.", "check_against_measurements": "This method missed its check: for six elements, differences between mean shifts were 0.32 V off, where 0.25 was allowed and predicting no change gives 0.44. That supports a large change's direction, and not its size. The other quantities are unchecked. No measured shift was compared for Ge. No measured shift was compared for V.", "limits": "There is no silicon channel, gate metal or fixed charge, and the layer was put at the interface by hand. The potentials have no explicit long-range electrostatics. PET-MAD's energies favour large dipoles more than r²SCAN's do, so it probably exaggerates differences between layers. The slab's free faces can set its gap. The melt's height is fixed by an assumed volume for each oxide, which the added thickness mostly repeats.", "note": "This is one small glass. Its step scatters from glass to glass by 0.6 to 1.2 V, depending on the layer, so only the mean of many is a prediction. A state's shares are as the DFT code divides it among the atoms, and another division would give other shares.", "zero_of_the_shifts": "The blank only adds HfO₂ to HfO₂, which should shift nothing, yet its vacuum step lies 0.26 ± 0.05 V from that of the stack with no layer, for an unknown cause. So the zero of these shifts is unsure by about that much, and those from the blank were mostly more negative than the measured ones.", "threshold_shift_of_all_cells_V": {"mean": -0.283, "standard_error": 0.065, "cells": 126, "mean_from_the_stack_with_no_layer": -0.012}, "r2SCAN": {"vacuum_step_hafnia_less_silica_eV": -0.339, "slab_gap_eV": 2.091, "highest_filled_state_shares": {"O": 0.95, "Si": 0.0, "Hf": 0.05, "V": 0.0, "Ge": 0.0}, "lowest_empty_state_shares": {"O": 0.27, "Si": 0.01, "Hf": 0.01, "V": 0.69, "Ge": 0.02}, "threshold_shift_V": -0.395, "largest_force_left_eV_per_angstrom": 0.097, "dopants": {"Ge": {"effective_coordination_number": 3.92, "oxygen_bond_angstrom": 1.753, "share_of_its_oxygens_on_Si": 0.62, "share_of_its_oxygens_on_Hf": 0.12}, "V": {"effective_coordination_number": 3.51, "oxygen_bond_angstrom": 1.702, "share_of_its_oxygens_on_Si": 0.24, "share_of_its_oxygens_on_Hf": 0.33}}, "Si_O_Si_bridges": 43, "oxygens_on_one_Si": 10, "O_O_bonds": 0}, "structure_from_the_learned_potentials": {"cell_angstrom": [10.5, 10.5, 30.0], "elements": "O O Si O O O O O O O Si O O O Si Si O O Si Si O O Si Si O O Si O Si Si O Si Si Si Si Si O Si Si O Si O Si O O O O O Si O O O O O O Si O O O O O O O Si O O Si O O O O O O Hf Hf Hf O O O Hf O O O O O Hf O O O Hf Hf Hf O O O Hf O O O O O Hf O O O O O O O Hf O O O O Hf O Hf O O Hf Hf O O O Hf O O O O O Hf O Hf Hf Hf Hf O Hf O O O Hf O Hf V O O V O O O O Ge V O O O O O O O O V O O Ge V V O O O", "tags": "101000101101001011110110100000111000111111111010111100001000001000010111221122212111221111121222212112122121221211111212211122222221111211122221111111111111111111111111111", "positions_angstrom": [[8.349, 9.252, 10.04], [10.096, 2.97, 6.237], [1.186, 9.589, 11.44], [10.276, 7.886, 8.361], [8.275, 9.634, 7.717], [0.673, 5.413, 7.479], [8.071, 4.071, 10.628], [6.567, 9.819, 5.572], [1.157, 6.267, 9.909], [1.387, 0.401, 12.34], [7.968, 6.648, 6.586], [3.324, 7.362, 14.146], [10.433, 0.871, 7.782], [6.603, 4.826, 8.578], [6.462, 7.239, 12.277], [10.237, 1.318, 6.227], [3.88, 3.721, 14.499], [9.948, 4.308, 13.955], [7.983, 0.291, 10.614], [2.17, 5.452, 10.888], [8.426, 7.992, 5.73], [3.726, 1.79, 11.157], [4.55, 2.267, 14.293], [3.906, 7.888, 8.136], [3.479, 6.365, 11.162], [9.047, 0.356, 5.603], [1.273, 0.52, 8.613], [5.052, 3.951, 6.757], [8.095, 9.594, 6.104], [8.754, 8.41, 8.669], [5.578, 3.718, 10.838], [3.819, 7.949, 11.112], [3.124, 2.594, 9.869], [2.573, 0.771, 6.073], [4.541, 2.48, 7.208], [5.128, 10.182, 6.238], [2.517, 8.718, 11.656], [0.435, 3.854, 12.718], [8.95, 9.186, 12.755], [5.212, 8.245, 11.896], [6.675, 4.748, 10.232], [5.995, 6.752, 13.762], [1.767, 1.179, 13.684], [2.695, 4.11, 10.161], [9.237, 4.053, 17.002], [2.347, 10.496, 7.509], [6.416, 0.794, 10.613], [4.578, 6.407, 7.988], [9.249, 3.104, 10.126], [10.318, 3.252, 11.335], [6.585, 6.156, 11.063], [8.829, 1.53, 9.992], [7.896, 7.128, 8.155], [5.435, 1.147, 6.919], [3.135, 2.264, 6.412], [9.962, 4.317, 7.2], [8.408, 0.099, 12.165], [4.354, 2.448, 8.814], [2.32, 7.533, 7.898], [6.473, 6.124, 6.229], [8.878, 5.3, 6.476], [1.109, 0.936, 5.392], [4.097, 8.474, 9.61], [0.96, 6.769, 8.373], [9.624, 3.639, 8.646], [4.681, 8.892, 7.123], [5.628, 5.337, 7.38], [1.801, 1.883, 9.295], [3.78, 10.468, 5.314], [10.378, 8.82, 12.046], [1.345, 2.689, 13.361], [1.008, 9.988, 9.857], [5.822, 5.586, 22.676], [7.077, 2.084, 24.257], [8.869, 3.933, 19.053], [6.104, 2.151, 20.539], [8.546, 5.588, 22.862], [5.823, 2.085, 22.675], [5.785, 0.336, 24.632], [3.485, 7.46, 19.411], [5.784, 7.341, 24.632], [4.701, 0.316, 21.04], [1.948, 3.77, 20.802], [7.163, 2.598, 18.406], [0.53, 3.837, 24.624], [9.662, 7.337, 23.15], [5.341, 4.465, 18.786], [10.196, 5.685, 19.053], [7.704, 5.583, 19.086], [3.404, 0.318, 19.329], [8.856, 0.166, 19.134], [7.079, 9.083, 24.257], [5.528, 6.887, 18.756], [3.298, 2.087, 22.872], [5.826, 9.082, 22.674], [9.66, 3.837, 23.149], [0.531, 0.336, 24.624], [7.272, 7.326, 20.869], [8.547, 9.086, 22.864], [9.783, 1.99, 19.065], [2.701, 5.591, 19.15], [4.41, 7.339, 23.162], [9.996, 8.987, 19.076], [8.227, 7.335, 24.68], [2.972, 3.837, 24.684], [1.948, 0.315, 20.816], [5.784, 3.839, 24.632], [9.964, 3.842, 20.904], [8.225, 3.837, 24.676], [1.822, 9.086, 24.257], [2.178, 2.019, 19.016], [0.53, 7.336, 24.624], [9.11, 9.544, 14.357], [7.247, 0.452, 20.405], [6.188, 5.545, 20.468], [3.73, 3.454, 17.214], [0.759, 2.057, 20.531], [0.573, 5.581, 22.668], [4.868, 9.539, 14.621], [1.824, 5.584, 24.256], [7.079, 5.587, 24.257], [4.792, 9.195, 19.079], [4.68, 7.337, 21.04], [6.252, 9.881, 16.882], [9.66, 0.338, 23.151], [3.295, 9.089, 22.871], [2.971, 0.337, 24.686], [3.296, 5.588, 22.87], [0.57, 2.085, 22.67], [8.226, 0.335, 24.679], [4.411, 0.338, 23.163], [9.91, 0.261, 20.944], [8.77, 7.265, 19.436], [0.876, 9.066, 20.58], [6.12, 9.112, 20.586], [4.412, 3.839, 23.16], [2.568, 5.628, 16.087], [3.405, 3.662, 19.356], [7.291, 3.767, 20.693], [0.572, 9.082, 22.669], [8.543, 2.086, 22.863], [1.824, 2.086, 24.256], [2.97, 7.337, 24.685], [0.974, 5.563, 20.58], [6.217, 8.01, 17.598], [6.387, 4.201, 16.363], [0.951, 0.47, 14.941], [9.752, 0.338, 15.388], [4.667, 3.825, 21.032], [3.325, 1.193, 14.115], [2.283, 9.05, 19.021], [2.0, 7.346, 20.853], [5.454, 2.054, 11.382], [4.951, 0.042, 16.074], [1.202, 3.272, 15.942], [9.244, 1.938, 15.064], [5.647, 2.105, 13.118], [9.972, 7.328, 21.055], [5.329, 1.776, 15.687], [3.661, 0.09, 17.102], [7.877, 8.001, 12.51], [1.38, 5.092, 12.258], [4.767, 7.742, 14.642], [7.459, 8.931, 18.945], [9.404, 0.07, 16.979], [9.982, 3.54, 15.572], [2.774, 4.079, 15.898], [5.777, 3.328, 17.521], [4.892, 7.595, 16.386], [4.745, 1.939, 19.046], [7.552, 7.33, 17.042]]}, "structure_after_r2SCAN": {"cell_angstrom": [10.5, 10.5, 30.0], "elements": "O O Si O O O O O O O Si O O O Si Si O O Si Si O O Si Si O O Si O Si Si O Si Si Si Si Si O Si Si O Si O Si O O O O O Si O O O O O O Si O O O O O O O Si O O Si O O O O O O Hf Hf Hf O O O Hf O O O O O Hf O O O Hf Hf Hf O O O Hf O O O O O Hf O O O O O O O Hf O O O O Hf O Hf O O Hf Hf O O O Hf O O O O O Hf O Hf Hf Hf Hf O Hf O O O Hf O Hf V O O V O O O O Ge V O O O O O O O O V O O Ge V V O O O", "tags": "101000101101001011110110100000111000111111111010111100001000001000010111221122212111221111121222212112122121221211111212211122222221111211122221111111111111111111111111111", "positions_angstrom": [[8.372, 9.228, 10.035], [10.096, 2.97, 6.237], [1.261, 9.515, 11.365], [10.276, 7.886, 8.361], [8.275, 9.634, 7.717], [0.673, 5.413, 7.479], [8.064, 3.931, 10.618], [6.567, 9.819, 5.572], [1.182, 6.254, 9.903], [1.476, 0.352, 12.213], [7.968, 6.648, 6.586], [3.413, 7.115, 14.129], [10.433, 0.871, 7.782], [6.603, 4.826, 8.578], [6.546, 7.142, 12.233], [10.237, 1.318, 6.227], [4.183, 3.51, 14.468], [10.119, 4.135, 13.933], [8.047, 0.265, 10.614], [2.216, 5.435, 10.859], [8.426, 7.992, 5.73], [3.792, 1.751, 11.139], [4.8, 2.034, 14.235], [3.906, 7.888, 8.136], [3.553, 6.317, 11.082], [9.047, 0.356, 5.603], [1.273, 0.52, 8.613], [5.052, 3.951, 6.757], [8.095, 9.594, 6.104], [8.754, 8.41, 8.669], [5.578, 3.699, 10.829], [3.896, 7.898, 11.09], [3.141, 2.564, 9.882], [2.573, 0.771, 6.073], [4.541, 2.48, 7.208], [5.128, 10.182, 6.238], [2.584, 8.645, 11.637], [0.592, 3.773, 12.672], [9.036, 9.087, 12.67], [5.298, 8.151, 11.862], [6.707, 4.684, 10.214], [6.102, 6.546, 13.673], [1.981, 1.087, 13.543], [2.706, 4.077, 10.146], [9.515, 3.7, 16.93], [2.347, 10.496, 7.509], [6.503, 0.803, 10.514], [4.578, 6.407, 7.988], [9.308, 3.055, 10.123], [10.402, 3.253, 11.294], [6.684, 6.105, 10.992], [8.97, 1.462, 10.02], [7.896, 7.128, 8.155], [5.435, 1.147, 6.919], [3.135, 2.264, 6.412], [9.962, 4.317, 7.2], [8.442, 0.016, 12.164], [4.354, 2.448, 8.814], [2.32, 7.533, 7.898], [6.473, 6.124, 6.229], [8.878, 5.3, 6.476], [1.109, 0.936, 5.392], [4.143, 8.477, 9.6], [0.96, 6.769, 8.373], [9.624, 3.639, 8.646], [4.681, 8.892, 7.123], [5.628, 5.337, 7.38], [1.807, 1.86, 9.323], [3.78, 10.468, 5.314], [10.44, 8.744, 11.915], [1.568, 2.61, 13.225], [1.064, 9.918, 9.792], [6.31, 5.024, 22.502], [7.565, 1.522, 24.083], [9.274, 3.412, 18.957], [6.534, 1.61, 20.357], [9.033, 5.026, 22.688], [6.31, 1.523, 22.501], [6.273, -0.226, 24.458], [3.92, 6.919, 19.199], [6.271, 6.779, 24.457], [5.172, -0.218, 20.862], [2.4, 3.218, 20.666], [7.562, 2.078, 18.212], [1.018, 3.275, 24.449], [10.149, 6.775, 22.976], [5.763, 3.934, 18.624], [10.636, 5.139, 18.923], [8.127, 5.089, 18.908], [3.831, -0.221, 19.18], [9.296, -0.36, 18.974], [7.567, 8.521, 24.083], [5.961, 6.372, 18.522], [3.785, 1.525, 22.697], [6.313, 8.52, 22.5], [10.147, 3.275, 22.975], [1.019, -0.226, 24.45], [7.733, 6.813, 20.694], [9.035, 8.524, 22.689], [10.193, 1.474, 18.922], [3.138, 5.038, 19.01], [4.897, 6.777, 22.987], [10.419, 8.451, 18.896], [8.714, 6.773, 24.506], [3.459, 3.275, 24.509], [2.4, -0.235, 20.664], [6.271, 3.277, 24.458], [10.424, 3.302, 20.759], [8.712, 3.275, 24.502], [2.31, 8.524, 24.083], [2.597, 1.477, 18.864], [1.017, 6.774, 24.45], [9.326, 9.363, 14.258], [7.682, -0.102, 20.195], [6.622, 5.031, 20.279], [4.042, 3.036, 17.086], [1.197, 1.515, 20.37], [1.061, 5.019, 22.493], [5.061, 9.261, 14.47], [2.311, 5.022, 24.082], [7.566, 5.025, 24.083], [5.222, 8.672, 18.915], [5.145, 6.761, 20.83], [6.61, 9.495, 16.717], [10.148, -0.224, 22.977], [3.782, 8.527, 22.697], [3.458, -0.225, 24.512], [3.783, 5.026, 22.696], [1.058, 1.523, 22.495], [8.714, -0.227, 24.504], [4.899, -0.224, 22.988], [10.368, -0.288, 20.765], [9.237, 6.726, 19.292], [1.33, 8.522, 20.401], [6.562, 8.566, 20.402], [4.899, 3.277, 22.986], [2.966, 5.364, 16.167], [3.833, 3.113, 19.219], [7.736, 3.23, 20.503], [1.06, 8.52, 22.495], [9.031, 1.524, 22.689], [2.312, 1.524, 24.081], [3.457, 6.775, 24.51], [1.448, 5.023, 20.425], [6.592, 7.564, 17.406], [6.799, 3.705, 16.197], [1.23, 0.305, 14.798], [10.057, 0.1, 15.271], [5.131, 3.253, 20.866], [3.543, 1.033, 13.936], [2.713, 8.512, 18.839], [2.474, 6.816, 20.669], [5.524, 2.019, 11.326], [5.285, -0.343, 15.961], [1.485, 3.064, 15.816], [9.512, 1.687, 14.982], [5.87, 1.949, 13.027], [10.452, 6.786, 20.886], [5.584, 1.425, 15.574], [3.992, -0.352, 16.979], [7.955, 7.91, 12.459], [1.471, 5.071, 12.248], [4.871, 7.473, 14.611], [7.872, 8.354, 18.7], [9.791, -0.287, 16.851], [10.256, 3.292, 15.487], [3.09, 3.819, 15.876], [6.189, 2.81, 17.341], [5.036, 7.329, 16.332], [5.165, 1.408, 18.858], [7.778, 6.87, 16.615]]}, "run_times": ["melt and quench of 2 cells with the learned potential PET-MAD, 64 runs (171 atoms): 2,425 to 5,981 s each on 4 vCPUs (AMD EPYC, Intel Xeon).", "r²SCAN relaxation, 128 runs (171 atoms): 120 to 1,253 s each on 16 vCPUs (AMD EPYC, Intel Xeon).", "HSE06 single point, 4 runs (171 atoms): 640 to 1,909 s each on 16 vCPUs (AMD EPYC, Intel Xeon)."]}